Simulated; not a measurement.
{"molecule": "ZrHF", "what": "The cross section and rate for the ionisation of fluorohydridozirconium by electrons, with its polarisability, in the gas", "formula": "HFZr", "about": "Each species is calculated as one molecule in vacuum, in its lowest form found. Molecules are chosen to fill series, and some have never been made.", "series": ["The ions of MHF, in the gas", "The ions of ZrFX, in the gas", "The ions of ZrHX, in the gas", "The ions of ZrHₙF, in the gas", "The ions of ZrH₂₋ₙFₙ, in the gas", "The ions of ZrHFₙ, in the gas"], "method": {"structure": "The lowest form found of the neutral, a triplet, from starts that the learned potential OrbMol-v2 proposed. It was relaxed in ωB97X-D3(BJ), in PySCF.", "cross_section": "The binary-encounter-Bethe (BEB) model of Kim and Rudd (Phys. Rev. A 50, 3954), a formula with no fitted constant, on the binding and kinetic energies of Hartree–Fock orbitals from PySCF 2.15.1. Those are in def2-TZVP. The level with the largest share (99%) of the orbital that ωB97X-D3(BJ)'s ion lacks is moved to ωB97M-V's vertical ionisation energy, as is any that lies above that, and the others keep Hartree–Fock's energies, which are often too deep. The rates depend strongly on those levels, so they're rougher than the peak. It's the total over all the ions that a collision gives, but leaves out excitation followed by autoionisation. Orbitals of like energies are listed together. Atoms beyond Ne have that basis uncontracted, and SBKJC core potentials, after Huo and Kim (Chem. Phys. Lett. 319, 576). Ionisation from those cores is left out.", "on_G₀W₀'s_levels": "The same sum, on ωB97X-D3(BJ)'s orbitals in that basis, with their binding energies from PySCF's G₀W₀ (density-fitted, by analytic continuation), and with no level moved. Each estimates a band of the photoelectron spectrum, without spin–orbit coupling, though beyond about 20 eV a real band often breaks up into satellites. Levels that DFT puts deeper than 40 eV only keep DFT's energies, and are marked so. A level's make-up is Löwdin's, in the free atoms' orbitals. Each spin has levels of its own, which only roughly stand for the ion's multiplets.", "dipole_and_polarisability": "ωB97M-V without its VV10 term, in PySCF, with all electrons in x2c-TZVPPall and diffuse functions. The polarisability is the electronic part alone, from the dipole in small static fields."}, "checks_against_measurements": ["On 1 measured peak cross section of a transition metal's compound, BEB on Hartree–Fock's levels is off by 0.30 Å² (2.0%), but that is too few to judge. BEB on G₀W₀'s levels is off by 9.7%.", "The rates, and the cross sections away from the peak, aren't checked.", "On 23 measured first photoelectron bands of transition metals' compounds (mostly closed shells), G₀W₀ is off by a mean of 0.25 eV (2.6%) and at most 0.7 eV, which passes the limit of 5% that was set beforehand. Their deeper levels aren't checked.", "On 16 measured polarisabilities (of hydrides, halides, three metallocenes and OsO4), ωB97M-V is off by a mean of 0.31 Å³ (3.6%), which passes the limit of 6% that was set beforehand, as do its trends. It had no case like this one, so this counts as unchecked."], "vertical_ionisation_energy_eV": {"ωB97M-V": 7.04, "PBE0-D3(BJ)": 7.2, "r²SCAN-D4": 7.26, "B2GP-PLYP-D3(BJ)": 7.12, "CCSD(T)": 7.14}, "Hartree–Fock_orbitals_[binding_eV,kinetic_eV,electrons]": [[7.3, 17.4, 1, "moved to the ionisation energy"], [9.0, 38.1, 1], [11.1, 17.2, 2], [16.7, 79.2, 4], [17.2, 83.1, 2], [38.8, 76.7, 1], [39.3, 84.5, 1], [40.1, 41.8, 2], [42.5, 40.7, 2], [43.6, 71.6, 1], [44.1, 63.5, 1], [68.0, 27.8, 1], [69.5, 27.5, 1], [714.3, 1013.4, 2]], "BEB_cross_section_Å²": {"8 eV": 0.213, "10 eV": 0.718, "12 eV": 1.36, "15 eV": 2.35, "20 eV": 3.68, "30 eV": 5.28, "50 eV": 6.3, "70 eV": 6.48, "100 eV": 6.25, "200 eV": 5.0, "500 eV": 3.0, "1000 eV": 1.84}, "its_peak": {"eV": 68, "Å²": 6.48}, "BEB_rate_coefficient_for_Maxwellian_electrons_m³_per_s": {"kT = 2 eV": {"value": 8e-16, "with_the_methods'_highest_and_lowest_ionisation_energies": [7e-16, 8e-16]}, "kT = 3 eV": {"value": 3.9e-15, "with_the_methods'_highest_and_lowest_ionisation_energies": [3.6e-15, 3.9e-15]}, "kT = 5 eV": {"value": 1.6e-14, "with_the_methods'_highest_and_lowest_ionisation_energies": [1.6e-14, 1.6e-14]}, "kT = 10 eV": {"value": 6.1e-14, "with_the_methods'_highest_and_lowest_ionisation_energies": [5.9e-14, 6.1e-14]}}, "on_G₀W₀'s_levels": {"G₀W₀_levels_[binding_eV,kinetic_eV,electrons,make-up]": [[7.1, 20.0, 1, "55% Zr 5s, 37% Zr 4d"], [7.5, 37.4, 1, "94% Zr 4d"], [10.4, 18.4, 2, "65% H 1s"], [14.7, 79.6, 4, "92% F 2p"], [15.1, 83.8, 2, "88% F 2p"], [34.2, 100.1, 2, "74% F 2s"], [36.5, 41.3, 2, "100% Zr 4p"], [37.8, 40.8, 2, "100% Zr 4p"], [38.7, 49.4, 2, "79% Zr 4p"], [60.8, 27.8, 2, "99% Zr 4s", "DFT's"], [673.0, 1012.9, 2, "100% F 1s", "DFT's"]], "BEB_cross_section_Å²": {"8 eV": 0.235, "10 eV": 0.871, "12 eV": 1.68, "15 eV": 2.77, "20 eV": 4.39, "30 eV": 6.12, "50 eV": 7.28, "70 eV": 7.46, "100 eV": 7.17, "200 eV": 5.7, "500 eV": 3.4, "1000 eV": 2.08}, "its_peak": {"eV": 68, "Å²": 7.46}, "BEB_rate_coefficient_for_Maxwellian_electrons_m³_per_s": {"kT = 2 eV": 9.6e-16, "kT = 3 eV": 4.7e-15, "kT = 5 eV": 2e-14, "kT = 10 eV": 7.1e-14}, "agreement": "Its first level, at 7.14 eV, is 1% above ωB97M-V's vertical ionisation energy. Its peak is 15% above that on Hartree–Fock's levels, and its rate at kT = 3 eV is 20% above theirs."}, "in_ωB97M-V": {"dipole_moment_D": 2.61, "mean_polarisability_Å³": 12.4}, "atoms_in_ωB97X-D3(BJ)_Å": "Zr 0.000 0.000 0.000; H -0.375 -1.833 0.118; F 1.520 0.750 0.869", "run_times": ["ωB97X-D3(BJ) relaxations of a neutral species, with its vibrations, and its single points in four functionals and with spin–orbit coupling, and its ions at that structure, its Hartree–Fock orbitals and its dipole in small fields, in PySCF (3 atoms): 213 s on 4 vCPUs (Intel Xeon).", "ωB97X-D3(BJ) single points of a neutral and its cation, with the neutral's Hartree–Fock orbitals and G0W0 levels, in PySCF (3 atoms): 22 s on 4 vCPUs (Intel Xeon)."]}